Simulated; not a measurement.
{"formula": "Rh3S4", "space_group": "Fd-3m", "property": "electric field gradients and quadrupole couplings", "method": {"name": "r²SCAN", "program": "dft", "known_error": "In our tests on 74 crystals, none a known magnet or with a U, 83 quadrupole couplings lay typically 10% from the measured ones, but small ones can be far off, and in four salts with nearly degenerate d orbitals Fe's Mössbauer splittings were mostly 1.6 to 3 times too large."}, "notes": ["The gradients are for atoms at rest. Vzz is the tensor's principal value of largest size. A coupling is the size of eQVzz/h, for the isotope's tabulated quadrupole moment Q (Stone, IAEA, INDC(NDS)-0833, 2021). A site's number counts its element's sites in the structure's order.", "The gradients are those of the magnetic state, whose order, uneven filling of the orbitals or slight distortion can give a site a gradient or an asymmetry that the structure's symmetry forbids. Where it makes a site's atoms differ, the largest is given. An NQR line leaves out the hyperfine field of that order, which would split it."], "caution": "Some of these results are doubtful; see the notes after them.", "values": {"sites": {"Rh1": {"Vzz_1e21_V_per_m2": 0.0}, "Rh2": {"Vzz_1e21_V_per_m2": -2.76, "asymmetry": 0.0}, "S": {"Vzz_1e21_V_per_m2": 2.53, "asymmetry": 0.0, "Vzz_axis": "along ⟨111⟩ (towards a neighbouring Rh)", "isotope": "33S", "quadrupole_coupling_size_MHz": 4.24, "highest_NQR_line_MHz": 2.12}}}, "structure": {"origin_choice": 2, "cell": {"a": 9.808}, "sites": [["Rh", "8a", 0.125, 0.125, 0.125], ["Rh", "16d", 0.5, 0.5, 0.5], ["S", "32e", 0.2583, 0.2583, 0.2583]], "relaxed_in": "r²SCAN", "starting_structure": "a guess, made by putting other elements into another crystal's structure, and relaxing or resizing it with learned potentials"}, "ground_state": {"method": "r²SCAN", "program": "dft", "energy_above_hull_meV_per_atom": 72, "magnetic_order": "antiferromagnetic", "kind_of_order_is_decided_in_this_method": false}, "notes_on_the_results": {"notes": ["Among the atoms of S, Vzz lies along 4 different directions.", "By Löwdin's projections, S's p orbital along the axis of Vzz holds 1.41 electrons, and the two across it 1.48 each on average. These counts move charge from anions to cations, so they compare only between sites with like neighbours, and to about 0.03 electron. In our tests an imbalance of under 0.2 electron followed the gradient poorly.", "At Rh2, a coarser mesh of k-points may change the gradient by up to a quarter, or by 0.04 × 10²¹ V/m² where it is small.", "The remaining notes are on the crystal's structure and ground state.", "The crystal lies 72 meV per atom above another structure of this formula, one from the Materials Project in space group C2/m.", "The magnetic order is undecided, since the lowest states are too close to rank with confidence. Only some starts reach its moments, and DFT often gives such a metal moments that the real one lacks, so this one's may not be real.", "Relaxing the crystal in its magnetic order failed or led to another order, so its structure is not its own minimum."]}, "run_times": {"this_property": ["r²SCAN single point with electric field gradients (14 atoms, 9×9×9 k-mesh, spin-polarised): 30 s on 16 vCPUs (Intel Xeon).", "r²SCAN single point with electric field gradients (14 atoms, 7×7×7 k-mesh, spin-polarised): 63 s on 4 vCPUs (AMD EPYC).", "r²SCAN single point (14 atoms, 7×7×7 k-mesh, spin-polarised): 62 s on 4 vCPUs (AMD EPYC).", "Together these used 16 vCPU-minutes."]}}